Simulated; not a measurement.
{"formula": "Ba3P14", "space_group": "P2_1/c", "property": "spin–orbit splittings at the band edges", "method": {"name": "r²SCAN with spin–orbit coupling", "program": "dft", "known_error": "In our tests on 11 semiconductors with no atom heavier than tellurium, r²SCAN's split-off energies were typically 5% under the measured ones (in Carrier and Wei, arXiv:cond-mat/0403409), while its gaps are usually too narrow, and its spin splittings have had only one test against measurement (Sakano et al., arXiv:1205.3005)."}, "notes": ["The bands, and so the gap, were made self-consistent with spin–orbit coupling, with no atom moved.", "The crystal has an inversion, which with time reversal keeps every level twofold, so no band's spins are split.", "Coordinates of k are in the reciprocal axes of the conventional cell.", "The remaining notes are on the crystal's structure and ground state.", "The gap in r²SCAN is typically 20 to 30% too narrow, by our tests."], "structure": {"cell": {"a": 6.563, "b": 13.136, "c": 12.097, "beta": 122.28}, "sites": [["Ba", "2a", 0, 0, 0], ["Ba", "4e", 0.1783, 0.1518, 0.3841], ["P", "4e", 0.0534, 0.1512, 0.6494], ["P", "4e", 0.263, 0.2247, 0.1431], ["P", "4e", 0.2807, 0.011, 0.686], ["P", "4e", 0.296, 0.0864, 0.8557], ["P", "4e", 0.3732, 0.7141, 0.7258], ["P", "4e", 0.3884, 0.6815, 0.5525], ["P", "4e", 0.4083, 0.5632, 0.8142]], "relaxed_in": "r²SCAN", "starting_structure": "a measured one from the Crystallography Open Database"}, "values": {"r²SCAN_gap_without_the_coupling_eV": 2.0, "r²SCAN_gap_with_the_coupling_eV": 2.0, "valence_top_at": "near k = (0.48, 0, −0.65)", "conduction_bottom_at": "near k = (0, 0, 0.33)", "valence_spin_splitting_meV": 0, "valence_spin_splitting_coefficient_α_eV_Å": 0, "conduction_spin_splitting_meV": 0, "conduction_spin_splitting_coefficient_α_eV_Å": 0}, "ground_state": {"method": "r²SCAN", "program": "dft", "energy_above_hull_meV_per_atom": 0, "magnetic_order": "none"}, "notes_on_the_results": {"notes": ["Without the coupling, neither edge is a threefold level that lies clear of the other bands, so no split-off energy is given."]}, "run_times": {"this_property": ["r²SCAN+SOC single point with band energies (34 atoms, 12 k-points, with a search for the band edges over many further k-points): 49 s on 16 vCPUs (AMD EPYC)."]}}